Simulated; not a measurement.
{"fragment": "Cu(acac)2", "formula": "CuC10H14O4", "abbreviations": {"acac": "acetylacetonate, C5H7O2"}, "face": "θ-CuAl₂(001)", "about": "Part of a network of reactions for the thermal atomic layer deposition of CuAl2 on itself. The slab was cut from the crystal at rev-vdW-DF2's lattice (a = 6.044, c = 4.870 Å), and is 7.1 Å thick, with its lowest 55% of atoms held and Al outermost. In rev-vdW-DF2 it had the lowest surface energy of 29 endings of 9 low-index faces that aren't polar, each in its smallest cell, at chemical potentials midway between those of the film's equilibria with its two neighbouring solids. In rev-vdW-DF2's tests of this slab with Cl, CO and an adatom, a finer k-mesh than the energies' moved an energy of adsorption by up to 0.07 eV (5.8%), a wider cell (where the site was the same) by 0.02 eV (1.8%), and more held layers by 0.10 eV (8.0%), where the percentages are of those energies' mean size. The film is taken to be this form of the crystal, though it may grow in another, or be amorphous.", "method": "Plane-wave PAW DFT. rev-vdW-DF2 made the structures and vibrations, from starts that learned potentials proposed, and r²SCAN+rVV10, optB88-vdW and RPBE are single points on those structures. optB88-vdW is close kin to rev-vdW-DF2, so their agreement shows little, and RPBE has no dispersion, so it binds large fragments too weakly. A star marks what is adsorbed. Each fragment is alone in its cell on a clean face, where a film that grows is crowded and rough. Energies are electronic, with no zero-point energy unless they say so. The slab is Al80Cu30, with its lowest 60 atoms held, in a cell of 1.83 nm² by 25 Å, with a dipole correction. Its k-mesh is 2×2 shifted for structures and 3×3 for energies, which are extrapolated from a Gaussian smearing of 0.2 eV. Each energy had a search for lower electronic states. rev-vdW-DF2's also tested for a magnet, and the other methods have spin only where it found one. Free molecules and solids were relaxed in rev-vdW-DF2 too, in cells and meshes of their own, and each method has one cutoff for them and the slab. Atoms count as bonded within 1.22 times the sum of their covalent radii plus 0.1 Å, and hollows of different stacking aren't told apart. Wavenumbers are with the slab held still, so by the reduced mass the stretch of a bond to one of its atoms is too low, by up to about half where that atom is much the lighter.", "search": "The learned potential PET-MAD relaxed 64 starts, which were made by bringing the free molecule down onto the face, and as that could put its centre on the slab, 48 more that were docked. It then tried 32 changes to the lowest. Another learned potential relaxed 96 more starts. DFT relaxed 6 of the proposed structures. Its state came from none of those searches' starts, but from a second search or a saddle's descent.", "known_errors": ["Against 9 binding energies of H, O and small molecules on Ru, Rh and Ir, derived from measurements, the mean absolute error was 0.33 eV (29% of the mean size) in rev-vdW-DF2, 0.49 (43%) in r²SCAN+rVV10, 0.33 (29%) in optB88-vdW and 0.29 (25%) in RPBE. In rev-vdW-DF2, all of them were too strong. RPBE's error is mostly that of NH₃ and two alkanes, which it binds too weakly or not at all. In rev-vdW-DF2, 7 differences between them of over 0.2 eV (0.61 on average) were 25% off, and 100% had the right sign. So rev-vdW-DF2 missed our pass mark (0.2 eV and 25%, with differences under 50% off and 85% right in sign). Trends between faces are barely tested. No measured case had a halogen, a precursor or a large ligand, or was on Mo or a compound.", "In all 26 whole reactions that were checked against tabulated enthalpies (of metal halides, carbonyls and RuO₄), all four methods put the way from the gaseous precursor to the film too far uphill, by a mean 1.6 to 1.9 eV a molecule (47% to 57% of the mean size). Their spread doesn't show this error, and how it's shared among the steps is unknown.", "A random 75 early fragments were searched again, about three times as hard and from another seed. In rev-vdW-DF2 that found a state over 0.1 eV lower (3% of a mean formation energy) in 6 of them, by at most 0.8 eV. The larger ones among them had had about 50 to 65 starts on PET-MAD, where later ones have 112."], "first_starts_that_became_something_else_on_PET-MAD": {"Cu(acac)* + acac*": 29}, "adsorption_energy_eV": {"reaction": "Cu(acac)2(g) → Cu(acac)2*", "unpaired_electrons_in_the_gas": 1, "rev-vdW-DF2": -4.62, "r²SCAN+rVV10": -4.73, "optB88-vdW": -4.96, "RPBE": -2.21, "range": "2.75 eV, 67% of their mean size (0.34 eV without RPBE)", "signs": "agree"}, "formation_energy_eV": {"reaction": "Cu(solid) + 10 CH4(g) + 4 H2O(g) → Cu(acac)2* + 17 H2(g)", "rev-vdW-DF2": 7.24, "r²SCAN+rVV10": 8.35, "optB88-vdW": 6.56, "RPBE": 11.21, "range": "4.65 eV, 56% of their mean size (1.79 eV without RPBE)", "signs": "agree"}, "desorption": {"about": "Whole, by detailed balance with an ideal gas, assuming that every collision sticks with no barrier, on 15 sites a nm². It may react sooner. The adsorbate's atoms vibrate harmonically on a rigid slab, with imaginary modes and those under 50 cm⁻¹ raised to that, which understates the entropy of what is loosely bound.", "°C": [200, 300, 400], "rev-vdW-DF2_zero_point_change_on_adsorbing_eV": -0.06, "free_energy_of_adsorption_at_10_Pa_eV": {"rev-vdW-DF2": [-3.07, -2.74, -2.42], "r²SCAN+rVV10": [-3.18, -2.85, -2.53], "optB88-vdW": [-3.41, -3.08, -2.75], "RPBE": [-0.66, -0.33, 0.0]}, "log10_rate_constant_per_s": {"rev-vdW-DF2": [-29.0, -20.4, -14.5], "r²SCAN+rVV10": [-30.2, -21.4, -15.3], "optB88-vdW": [-32.6, -23.4, -17.0], "RPBE": [-3.3, 0.8, 3.6], "range": [29.3, 24.2, 20.6], "range_without_RPBE": [3.6, 3.0, 2.5]}}, "in_rev-vdW-DF2": {"bonded": "Cu to 4 Al and 1 Cu; O to 1 Al (×3); C to 1 Al; O to 2 Al", "bonds_to_the_slab_Å": {"Cu1–Cu(s)": [2.32], "Cu1–Al(s)": [2.49, 2.56, 2.71, 2.77], "O7–Al(s)": [1.85], "C10–Al(s)": [2.09], "O15–Al(s)": [1.88, 1.9], "O21–Al(s)": [1.84], "O29–Al(s)": [1.89]}, "own_bonds_Å": {"C2–C6": 1.5, "Cu1–O7": 2.03, "C6–O7": 1.38, "C6–C8": 1.35, "C8–C10": 1.48, "C10–C11": 1.53, "C10–O15": 1.5, "C16–C20": 1.5, "C20–O21": 1.3, "C20–C22": 1.41, "C22–C24": 1.4, "C24–C25": 1.5, "Cu1–O29": 2.23, "C24–O29": 1.31}, "bader_charge_e": -3.71, "bader_charges_e": {"Cu1": -0.12, "C2": 0.04, "C6": 0.46, "O7": -1.32, "C8": -0.04, "C10": -0.16, "C11": 0.01, "O15": -1.43, "C16": 0.01, "C20": 0.71, "O21": -1.36, "C22": -0.04, "C24": 0.67, "C25": 0.02, "O29": -1.33}, "work_function_eV": {"clean": 4.06, "with_it": 3.4}, "d_band_centre_of_the_bonded_atoms_when_clean_eV": -3.81, "largest_move_of_a_slab_atom_Å": 0.89, "wavenumbers_cm-1": "44 50 58 67 82 96 100 108 120 136 140 148 165 176 177 193 197 220 224 231 248 256 278 284 358 361 406 419 474 480 487 524 529 581 601 615 702 727 782 801 879 911 931 933 981 989 1001 1002 1006 1007 1018 1050 1150 1164 1170 1247 1292 1326 1336 1340 1347 1358 1371 1406 1410 1413 1415 1423 1424 1426 1449 1513 1643 2895 2899 2919 2924 2960 2964 2970 2970 2993 3032 3042 3042 3071 3099", "poses_and_their_eV_above_it_on_the_structures_mesh": [["Cu to 4 Al and 1 Cu; O to 1 Al (×3); C to 1 Al; O to 2 Al", 0.0], ["Cu to 3 Al and 1 Cu; C to 2 Al; O to 2 Al; C to 1 Al; O to 1 Al (×2)", 0.17], ["Cu to 4 Al and 1 Cu; C to 2 Al; O to 2 Al; C to 1 Al; O to 1 Al (×2)", 0.19], ["Cu to 4 Al and 1 Cu; C to 1 Al (×2); O to 2 Al; O to 1 Al (×2)", 0.35], ["Cu to 4 Al and 1 Cu; O to 1 Al (×4)", 0.46]], "structure_Å": "Cu1 0.00 0.00 1.31; C2 -0.38 0.94 4.39; H3 0.01 1.69 5.09; H4 -1.08 0.28 4.92; H5 0.45 0.31 4.04; C6 -1.08 1.61 3.24; O7 -1.61 0.70 2.34; C8 -1.16 2.94 3.08; H9 -0.66 3.56 3.83; C10 -1.93 3.70 2.06; C11 -2.72 4.78 2.78; H12 -3.32 5.40 2.09; H13 -3.41 4.33 3.52; H14 -2.04 5.46 3.32; O15 -2.91 2.79 1.39; C16 -1.63 -3.88 3.46; H17 -1.28 -4.46 4.32; H18 -1.90 -4.58 2.64; H19 -2.56 -3.34 3.72; C20 -0.61 -2.91 2.96; O21 -0.97 -2.17 1.96; C22 0.65 -2.80 3.56; H23 0.82 -3.41 4.45; C24 1.71 -1.99 3.16; C25 2.99 -1.93 3.94; H26 3.82 -2.26 3.29; H27 3.21 -0.88 4.21; H28 2.96 -2.54 4.84; O29 1.69 -1.24 2.08; Cu(s) -0.25 -0.14 -0.99; Al(s) -2.42 1.08 0.73; Al(s) 1.32 1.68 0.03; Al(s) -1.60 -2.00 0.24; Al(s) 1.71 -1.57 0.22; Al(s) -0.96 4.44 0.37; Al(s) -4.16 3.45 0.15"}, "notes_on_the_results": {"doubts": ["It moves an atom of the slab by 0.89 Å, so it doesn't simply lie on the face as that was cut."]}, "run_times": ["a search for a fragment's poses with the learned potential PET-MAD (139 atoms): 1,261 s on 16 vCPUs (AMD EPYC).", "relaxations with a learned potential, and not DFT (139 atoms): 49 s on one shared H100.", "rev-vdW-DF2 relaxation of a slab, 7 runs (110 to 139 atoms): 31 to 1,333 s each on 16 vCPUs (AMD EPYC, Intel Xeon).", "rev-vdW-DF2 single point on a slab, with a search for lower electronic states, 3 runs (110 to 139 atoms): 31 to 339 s each on 16 vCPUs (AMD EPYC).", "r²SCAN+rVV10 single point on a slab, with a search for lower electronic states, 2 runs (110 to 139 atoms): 165 to 920 s each on 16 vCPUs (AMD EPYC, Intel Xeon).", "optB88-vdW single point on a slab, with a search for lower electronic states, 2 runs (110 to 139 atoms): 66 to 113 s each on 16 vCPUs (AMD EPYC).", "RPBE single point on a slab, with a search for lower electronic states, 2 runs (110 to 139 atoms): 41 to 66 s each on 16 vCPUs (AMD EPYC).", "rev-vdW-DF2 force constants of an adsorbate by finite differences in the DFT code, 5 runs (139 atoms): 833 to 2,285 s each on 16 vCPUs (AMD EPYC, Intel Xeon)."]}